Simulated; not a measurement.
{"formula": "VCrB2", "space_group": "Amm2", "property": "relaxed structure and formation energy", "method": {"name": "r²SCAN", "program": "dft", "known_error": "On alloys and other crystals with few anions or none in our tests, it missed measured formation enthalpies by 0.05 eV per atom and volumes by 1.5% on average. Its competing phases and elements may have used any of our builds. Put on one zero, their energies agreed within 0.13 meV per atom in nine of ten, but about one magnetic run in fifty ended in another state."}, "notes": ["A learned potential took the relaxation's first steps, and DFT finished it. No distortion of lower symmetry was looked for, except any that an order of spins or orbitals brings, so the crystal may be unstable against one.", "The hull is built from a list of measured and predicted phases of these elements, in the same method. Most of those were relaxed by a learned potential and then loosely by DFT, which in a few left the potential's cell as it was.", "In our tests the cohesive energies of 22 transition metals missed by 0.4 eV per atom on average, and a compound carries its elements' errors in proportion.", "The states at the Fermi level are averaged over about 0.1 eV.", "A label such as B1 counts that element's sites, in the structure's order.", "The formation energy is relative to bcc V, antiferromagnetic bcc Cr and α-rhombohedral B.", "Our list of phases has no other structure of this formula, so none was compared.", "The relaxed crystal is itself among the listed phases, one from the Materials Project.", "r²SCAN puts the magnetic metals Cr, Fe and Co too low in energy beside many of their compounds, so one that has been made can seem unstable, most of all where that element is among its competing phases. In our tests, the formation energies of CoSb, Co₂P, Zr₂Co, HfCo₂, FeGe, FeSi and Cr₃Si lay about 0.1 to 0.2 eV per atom above measured ones, but those of Pt's alloys with Cr or Fe (CrPt₃, FePt, FePt₃ and Fe₃Pt) lay about as far below."], "values": {"formation_energy_eV_per_atom": -0.669, "energy_above_hull_meV_per_atom": 1, "cohesive_energy_eV_per_atom": 5.8, "band_gap_eV": 0.0, "states_at_fermi_level_per_eV_per_atom": 0.55, "unenhanced_sommerfeld_coefficient_mJ_per_K2_per_mol_of_atoms": 1.29, "density_g_per_cm3": 6.03, "volume_Å3_per_atom": 8.58, "magnetic_order": "none", "dimensions_of_bonding": 3, "is_polar": true, "nearest_neighbours_Å": {"B–B": 1.77, "Cr–B": 2.18, "V–B": 2.19}, "neighbours": {"V": "7 B (4 at 2.19, 2 at 2.24 and 1 at 2.27 Å), 6 Cr (4 at 2.64 and 2 at 2.74 Å) and 4 V (2 at 2.93 and 2 at 2.97 Å)", "Cr": "7 B (4 at 2.18, 2 at 2.22 and 1 at 2.30 Å), 6 V (4 at 2.64 and 2 at 2.74 Å) and 4 Cr (2 at 2.93 and 2 at 2.97 Å)", "B1": "2 B at 1.77 Å (111° apart), 4 Cr at 2.18 Å and 3 V (2 at 2.24 and 1 at 2.27 Å)", "B2": "2 B at 1.77 Å (111° apart), 4 V at 2.19 Å and 3 Cr (2 at 2.22 and 1 at 2.30 Å)"}, "lowest_mixture_of_other_formulas": [{"formula": "CrB", "space_group": "I4_1/amd", "share_of_atoms": 0.5, "formation_energy_eV_per_atom": -0.424, "structure_is_from": "the Materials Project"}, {"formula": "VB", "space_group": "Cmcm", "share_of_atoms": 0.5, "formation_energy_eV_per_atom": -0.917, "structure_is_from": "the Materials Project"}], "energy_above_that_mixture_meV_per_atom": 1}, "structure": {"cell": {"a": 2.926, "b": 2.971, "c": 7.891}, "sites": [["V", "2a", 0, 0, 0], ["Cr", "2b", 0.5, 0, 0.2938], ["B", "2a", 0, 0, 0.7118], ["B", "2b", 0.5, 0, 0.5847]], "relaxed_in": "r²SCAN", "before_relaxation": {"source": "a calculated one from the Materials Project", "space_group": "Amm2", "cell": {"a": 2.928, "b": 2.973, "c": 7.897}, "sites": [["V", "2a", 0, 0, 0], ["Cr", "2b", 0.5, 0, 0.2941], ["B", "2a", 0, 0, 0.7121], ["B", "2b", 0.5, 0, 0.5851]]}}, "notes_on_the_results": {"notes": ["No lower state came from starting with parallel or opposed spins."]}, "run_times": {"relaxation_and_ground_state": ["r²SCAN single point, 16 runs: from 4 s (4 atoms, 1,080 k-points, light settings) to 32 s (8 atoms, 486 k-points, spin-polarised, light settings) on 4 vCPUs, summing to 3.5 min.", "r²SCAN single point (8 atoms, 540 k-points, spin-polarised, light settings): 3 s on one H100 GPU.", "r²SCAN single point, 3 runs (spin-polarised, light settings): from 10 s (8 atoms, 432 k-points) to 16 s (16 atoms, 288 k-points) on 16 vCPUs, summing to 37 s.", "r²SCAN relaxation (4 atoms, 1,050 k-points, 6 steps): 16 s on 4 vCPUs (Intel Xeon Platinum 8375C).", "r²SCAN relaxation, 3 runs: from 20 s (4 atoms, 6,120 k-points, 6 steps) to 28 s (8 atoms, 480 k-points, spin-polarised, 8 steps) on 16 vCPUs (Intel Xeon), summing to 68 s.", "r²SCAN single point, 3 runs (4 atoms, spin-polarised, light settings): from 27 s (864 k-points) to 30 s (972 k-points) on 4 vCPUs, summing to 85 s.", "r²SCAN single point with band energies (4 atoms, 1,350 k-points, bands at 876 k-points): 24 s on 4 vCPUs (Intel Xeon Platinum 8488C).", "Together these used 50 vCPU-minutes and 3 s of an H100."]}}